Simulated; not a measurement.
{"formula": "BaFe2F7", "space_group": "P2_1/c", "property": "band gap", "method": {"name": "HSE06, without phonons or spin–orbit coupling", "program": "dft", "known_error": "In our tests on 44 magnetic insulators of 3d metals, HSE06 missed the measured gap, mostly an edge of absorption, by 0.7 eV on average, and was usually too wide."}, "notes": ["The least direct gap is taken within one spin.", "Coordinates of k are in the reciprocal axes of the conventional cell.", "The remaining notes are on the crystal's structure and ground state.", "r²SCAN+U can choose the wrong magnetic order, or give one to a crystal that really has none."], "values": {"band_gap_eV": 1.53, "gap_type": "between opposite spins", "valence_top_at": "zone-boundary point k = (0.5, 0, 0)", "conduction_bottom_at": "zone-boundary point k = (0, 0.5, 0.5)", "least_direct_gap_eV": 3.71, "least_direct_gap_at": "Γ", "sizes_of_the_largest_moments_within_atomic_spheres_μB": {"Fe": 4.08, "F": 0.1}}, "structure": {"cell": {"a": 5.46, "b": 10.993, "c": 9.118, "beta": 95.1}, "sites": [["Ba", "4e", 0.2235, 0.1675, 0.0403], ["Fe", "4e", 0.1814, 0.5655, 0.119], ["Fe", "4e", 0.3111, 0.6205, 0.7383], ["F", "4e", 0.0179, 0.5167, 0.719], ["F", "4e", 0.1027, 0.7368, 0.2119], ["F", "4e", 0.1374, 0.0985, 0.5025], ["F", "4e", 0.2934, 0.5926, 0.5262], ["F", "4e", 0.3458, 0.6496, 0.9459], ["F", "4e", 0.3971, 0.2125, 0.7811], ["F", "4e", 0.4959, 0.5311, 0.2393]], "relaxed_in": "r²SCAN+U (U = 2.5 eV on Fe)", "starting_structure": "a calculated one from the Materials Project"}, "ground_state": {"method": "r²SCAN+U", "program": "dft", "energy_above_hull_meV_per_atom": 0, "band_gap_eV": 0.9, "magnetic_order": "ferrimagnetic"}, "notes_on_the_results": {"notes": ["The valence top is in the majority spin, and the conduction bottom in the other."]}, "run_times": {"this_property": ["HSE06 single point with band energies (40 atoms, 16 k-points, bands at 4 k-points, spin-polarised): 2.1 min on 32 vCPUs (Intel Xeon)."]}}